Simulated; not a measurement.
{"formula": "InGeSe", "space_group": "R-3m", "property": "point defect", "of": {"defect": "I on Se's site"}, "method": {"name": "DD-RSH-CAM supercell at one k-point, with the atoms held where r²SCAN+rVV10 left them after a search in PBEsol, and corrected for its size", "program": "VASP 6.6.1, with our DFT code for the band gap and the permittivities, and pydefect 0.10.1 for the correction", "known_error": "Seventeen donors' levels were 0.19 eV from measured ones on average, but the six deeper than 0.1 eV were 0.4 off and the worst 1.7."}, "notes": ["Those differ slightly, which adds to the error of any difference between the runs, and can by itself fail a check.", "Charges from +1 to −1 were calculated, in a supercell of 48 atoms whose images lie 10.6 Å apart. There, at one mean-value k-point, away from Γ, VASP relaxed twelve defect structures with PBEsol, and then, with r²SCAN+rVV10, the best at each charge that the defect held. A relaxation stops, often at its first step in the second functional, once it is predicted to gain under 4 meV more in the first or 8 meV in the second, and that gain is counted. One that runs out of steps may have up to 50 meV left. The size correction (after Kumagai and Oba) uses a static permittivity of 8.6 to 12.0 by axis, from our DFT code's perturbation theory with r²SCAN. That functional gives this crystal a direct gap of only 0.43 eV, so the permittivity is a rough one, from a coarse k-mesh that avoids the points of high symmetry.", "Only the nearest neighbours are listed, so longer bonds may be left out.", "A shallow level's depth isn't the hybrid's own, since the model takes its mass and permittivity from the study in r²SCAN."], "caution": "Some of these results are doubtful; see the notes after them.", "structure": {"cell": {"a": 4.016, "c": 35.146}, "sites": [["In", "6c", 0, 0, 0.2529], ["Ge", "6c", 0, 0, 0.1784], ["Se", "6c", 0, 0, 0.3779]], "relaxed_in": "r²SCAN+rVV10", "starting_structure": "a calculated one from the Alexandria database"}, "values": {"host_band_gap_eV": 0.94, "stable_charges": [1, 0], "transition_levels": [{"charges": "+1/0", "above_valence_band_eV": 0.93, "below_conduction_band_eV": 0.01, "kind": "shallow donor"}]}, "ground_state": {"method": "r²SCAN+rVV10", "program": "our DFT code", "energy_above_hull_meV_per_atom": 6, "magnetic_order": "none"}, "notes_on_the_results": {"notes": ["VASP then ran DD-RSH-CAM on two of the defect's structures and on the perfect cell, with the atoms held. Those are the states that were stable in r²SCAN or might become so, and the hybrid hasn't tested any other charge. The valence-band top is the perfect cell's highest level, moved by r²SCAN's step from its k-point to the true top, and the gap of 0.9 eV is DD-RSH-CAM's by our DFT code. DD-RSH-CAM's share of exact exchange falls from 100% at short range to 10% at long range, which is the inverse of the crystal's electronic permittivity, and is half way between at 0.4 Å.", "As the Fermi level rises through the gap, the defect's charge goes from +1 to 0. (+1/0) is shallow: no deeper state of its electron was found, and a hydrogen-like model with a calculated band mass of 0.086 free-electron masses binds it by roughly 0.01 eV. No negative state was found to be stable in the gap.", "Counting from the valence-band top, the study from r²SCAN+rVV10's energies, in HSE06's gap of 0.7 eV, has (+1/0) shallow, about 0.01 eV from the conduction-band bottom by a hydrogen-like model.", "At a charge of +1, it has 3 In at 2.94 Å, where Se had 3 In at 2.64 Å.", "In DD-RSH-CAM some of the charge is in a band at a charge of 0, so that state is left out.", "These further numbers aren't settled. A state at a charge of 0 isn't counted, since some of the charge is in a band. If it is counted, then by DD-RSH-CAM's own states, at +1 and 0, (+1/0) lies 0.42 eV inside the conduction band. The energy of so spread an electron depends on the cell. At its one k-point, the perfect crystal's lowest empty level lies 0.79 eV above the conduction-band bottom, and the electron gains up to 0.18 eV by exchange with itself.", "The remaining notes are on the crystal's structure and ground state.", "In r²SCAN+rVV10, a gap as narrow as this crystal's is often half the real one, or less."]}, "run_times": {"this_property": ["Our DFT code, r²SCAN DFPT permittivity and Born charges with their ground state (6 atoms, 338 k-points, further k-points of its own for the field's response): 2.2 min on 4 vCPUs (AMD EPYC 9R45).", "Our DFT code, RPA@r²SCAN dielectric matrix at one q-point with its ground state (6 atoms, 4 k-points, 683 empty bands, 150 eV screening cutoff): 7 s on 16 vCPUs (Intel Xeon).", "Our DFT code, DD-RSH-CAM single point (6 atoms, 98 k-points): 29 s on 16 vCPUs (Intel Xeon).", "Our DFT code, r²SCAN single point, 2 runs (6 atoms): 4 s (100 k-points) and 13 s (338 k-points) on 4 vCPUs.", "Our DFT code, r²SCAN single point with band energies, 3 runs (6 atoms): from 6 s (98 k-points, bands at 4 k-points) to 8 s (169 k-points, bands at 88 k-points) on 4 vCPUs, summing to 21 s.", "Our DFT code, HSE06 single point (6 atoms, 98 k-points): 21 s on 16 vCPUs (AMD EPYC).", "Our DFT code, r²SCAN DFPT permittivity and Born charges with their ground state (6 atoms, 64 k-points): 5.1 min on 4 vCPUs (AMD EPYC).", "Our DFT code, r²SCAN DFPT Γ-point phonons with their ground state (6 atoms, 64 k-points): 9.5 min on 4 vCPUs (AMD EPYC).", "pydefect, finite-size charge corrections, 13 runs: 2 to 4 s each on 4 vCPUs (Intel Xeon), summing to 29 s.", "Its runs, timed or not, include those on the perfect crystal, and the semilocal search for the defect's structures."]}}